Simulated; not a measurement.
{"formula": "YScP", "space_group": "I4/mmm", "property": "relaxed structure and formation energy", "method": {"name": "r²SCAN", "program": "dft", "known_error": "On compounds other than oxides and halides in our tests, it missed measured formation enthalpies by 0.06 eV per atom and volumes by 1.6% on average. Its competing phases and elements may have used any of our builds. Put on one zero, their energies agreed within 0.13 meV per atom in nine of ten, but about one magnetic run in fifty ended in another state."}, "notes": ["A learned potential took the relaxation's first steps, and DFT finished it. No distortion of lower symmetry was looked for, except any that an order of spins or orbitals brings, so the crystal may be unstable against one.", "The hull is built from a list of measured and predicted phases of these elements, in the same method. Most of those were relaxed by a learned potential and then loosely by DFT, which in a few left the potential's cell as it was.", "In our tests the cohesive energies of 22 transition metals missed by 0.4 eV per atom on average, and a compound carries its elements' errors in proportion.", "The states at the Fermi level are averaged over about 0.1 eV.", "Our list of phases has no other structure of this formula, so none was compared.", "r²SCAN can give a metal moments that are too large, or that the real one lacks, and can choose the wrong order."], "structure": {"cell": {"a": 4.052, "c": 15.362}, "sites": [["Y", "4e", 0, 0, 0.1789], ["Sc", "4c", 0, 0.5, 0], ["P", "4e", 0, 0, 0.3725]], "relaxed_in": "r²SCAN", "before_relaxation": {"source": "a calculated one from the Alexandria database", "space_group": "I4/mmm", "cell": {"a": 4.067, "c": 15.219}, "sites": [["Y", "4e", 0, 0, 0.1785], ["Sc", "4c", 0, 0.5, 0], ["P", "4e", 0, 0, 0.3723]]}}, "values": {"formation_energy_eV_per_atom": -1.189, "energy_above_hull_meV_per_atom": 59, "cohesive_energy_eV_per_atom": 5.03, "band_gap_eV": 0.0, "states_at_fermi_level_per_eV_per_atom": 1.01, "unenhanced_sommerfeld_coefficient_mJ_per_K2_per_mol_of_atoms": 2.38, "density_g_per_cm3": 4.34, "volume_Å3_per_atom": 21.02, "magnetic_order": "ferromagnetic", "kind_of_order_is_decided_in_this_method": true, "net_moment_μB_per_formula_unit": 1.14, "dimensions_of_bonding": 3, "is_polar": false, "nearest_neighbours_Å": {"Sc–P": 2.82, "Y–P": 2.97}, "neighbours": {"Y": "5 P at 2.97 Å, 4 Sc at 3.41 Å and 4 Y at 3.60 Å", "Sc": "4 P at 2.82 Å, 4 Sc at 2.87 Å and 4 Y at 3.41 Å", "P": "4 Sc at 2.82 Å and 5 Y at 2.97 Å"}, "lowest_mixture_of_other_formulas": [{"formula": "YP", "space_group": "Fm-3m", "share_of_atoms": 0.667, "formation_energy_eV_per_atom": -1.872, "structure_is_from": "the Materials Project"}, {"formula": "Sc", "share_of_atoms": 0.333}], "energy_above_that_mixture_meV_per_atom": 59}, "notes_on_the_results": {"notes": ["Through its 5 P, Y shares edges with 8 Y and 4 Sc, and corners with 4 Y (Y–P–Y 149°) and 12 Sc. Through its 4 P, Sc shares edges with 4 Y and 6 Sc, and corners with 12 Y.", "The formation energy is relative to hcp Y (ferromagnetic in r²SCAN, unlike the real metal; the moments lower that metal by about 40 meV per Y atom), hcp Sc (ferromagnetic in r²SCAN, unlike the real metal; the moments lower that metal by about 40 meV per Sc atom) and black P (measured enthalpies usually start from red P or else from white P, which lies higher)."]}, "run_times": {"relaxation_and_ground_state": ["The learned potential PET-MAD, first guess at the structure, which DFT may not use (6 atoms): 11 s on 4 vCPUs (AMD EPYC).", "r²SCAN single point, 13 runs: from 5 s (6 atoms, 243 k-points, light settings) to 30 s (12 atoms, 144 k-points, spin-polarised, light settings) on 4 vCPUs (AMD EPYC), summing to 3.3 min.", "r²SCAN single point, 5 runs (12 atoms, spin-polarised): from 8 s (392 k-points) to 25 s (420 k-points) on 16 vCPUs (AMD EPYC), summing to 76 s.", "r²SCAN relaxation, 4 runs (spin-polarised): from 10 s (6 atoms, 400 k-points, 5 steps) to 37 s (12 atoms, 160 k-points, 6 steps) on 16 vCPUs (AMD EPYC), summing to 71 s.", "r²SCAN single point (6 atoms, 243 k-points, spin-polarised, light settings): 53 s on 4 vCPUs (AMD EPYC).", "r²SCAN single point with band energies (6 atoms, 784 k-points, bands at 172 k-points, spin-polarised): 14 s on 16 vCPUs (AMD EPYC).", "Together these used 60 vCPU-minutes."]}}